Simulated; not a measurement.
{"formula": "Ba2LaBiO6", "space_group": "I4/m", "property": "Bader charges", "method": {"name": "r²SCAN, with Bader's analysis of the density", "program": "our DFT code", "known_error": "In our tests on over 100 crystals, our DFT code's and VASP's mean charges of an element differed by 0.01 e in the median, and by about 0.3 e at most, in perchlorates, where our DFT code's match a calculation with all the electrons."}, "notes": ["A Bader charge is not an oxidation state: in a salt it's usually smaller, and in an alloy it also counts how the atoms share the space.", "Our own script averages the atoms' charges, and gives any maximum of the density on a bond between two like atoms of a non-metal or metalloid to those atoms.", "The values leave out spin–orbit coupling.", "The remaining notes are on the crystal's structure and ground state.", "The gap in r²SCAN is typically 20 to 30% too narrow, by our tests."], "values": {"mean_charges_e": {"Ba": 1.59, "La": 2.1, "Bi": 2.57, "O": -1.31}, "mean_basin_volumes_Å3": {"Ba": 24.6, "La": 17.6, "Bi": 12.3, "O": 15.2}}, "structure": {"cell": {"a": 6.188, "c": 8.9}, "sites": [["Ba", "4d", 0, 0.5, 0.25], ["La", "2a", 0, 0, 0], ["Bi", "2b", 0, 0, 0.5], ["O", "4e", 0, 0, 0.2633], ["O", "8h", 0.2104, 0.3202, 0]], "relaxed_in": "r²SCAN", "starting_structure": "a calculated one from the Open Quantum Materials Database"}, "ground_state": {"method": "r²SCAN", "program": "our DFT code", "energy_above_hull_meV_per_atom": 0, "magnetic_order": "none"}, "run_times": {"this_property": ["Our DFT code, r²SCAN single point with Bader charges (10 atoms, 6×6×6 k-mesh): 14 s on 4 vCPUs (AMD EPYC)."]}}